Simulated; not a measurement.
{"formula": "Cu2GaAlSe2S2", "space_group": "C2", "property": "surface energy and band edges", "of": {"face": "(1 1 0)", "terminations": ["Se, with Al at 0.61 Å beneath it as cut", "Cu, with S at 0.67 Å, Cu at 1.36 Å, Se at 1.87 Å and Ga at 2.49 Å beneath it as cut"]}, "method": {"name": "r²SCAN on a slab, with HSE06 for the band edges that are marked so", "program": "dft", "known_error": "In our tests on ten faces, ionisation energies were on average 0.4 eV off in HSE06 and 0.8 in r²SCAN, and up to 1.1 and 1.7 too low (MgO), and seven faces' affinities 0.3 and 0.4 eV off on average, and up to 0.9 and 1.2; the surface energy is untested."}, "notes": ["The cut breaks 6.1 Cu–Se (2.43 Å), 3.0 Al–S (2.28 Å) and 3.0 Cu–S (2.29 Å) bonds per nm², for the two new faces together.", "The slab's two sides differ, so its energy and stress are their means, and any pair of numbers is in the order of the terminations.", "The slab is bare and stoichiometric. A learned potential (PET-OMat) chose its cut and starting positions, from which r²SCAN relaxed it, with its middle held. A reconstruction may have been missed.", "The remaining notes are on the crystal's structure and ground state.", "r²SCAN puts Cu's and Ag's filled d levels too high, so such a compound's gap is typically 0.6 to 1.1 eV too narrow, and can close."], "caution": "Some of these results are doubtful; see the notes after them.", "structure": {"cell": {"a": 7.705, "b": 10.788, "c": 5.462, "beta": 135.1}, "sites": [["Cu", "2a", 0, 0, 0], ["Cu", "2b", 0, 0.2795, 0.5], ["Ga", "2a", 0, 0.5131, 0], ["Al", "2b", 0, 0.7711, 0.5], ["Se", "4c", 0.2442, 0.1417, 0.9971], ["S", "4c", 0.249, 0.8897, 0.5072]], "relaxed_in": "r²SCAN", "starting_structure": "a calculated one from the Materials Project", "slab": {"atoms": 40, "thickness_A": 24.3, "surface_cell": {"a": 5.46, "b": 6.63, "gamma": 65.7}}}, "values": {"mean_surface_energy_J_per_m2": 0.57, "ionisation_energy_eV": [5.24, 5.29], "electron_affinity_eV": [3.91, 3.95], "ionisation_energy_hse06_eV": [5.86, 5.91], "electron_affinity_hse06_eV": [3.68, 3.74], "mean_tensile_surface_stress_averaged_over_directions_N_per_m": -0.2, "outer_atoms_move_out_from_slab_middle_A": [{"Se": 0.05}, {"Cu": -0.94}]}, "ground_state": {"method": "r²SCAN", "program": "dft", "energy_above_hull_meV_per_atom": 30, "magnetic_order": "none"}, "notes_on_the_results": {"notes": ["Relaxing moves Cu atoms by up to 1.0 Å, so the values are of a face that has rearranged, and may no longer end as it was cut.", "Another cut of this face gives 0.49 J/m², as the mean of its two sides."]}, "run_times": {"this_property": ["The learned potential PET-OMat, first guess at the structure, which DFT may not use (8 atoms): 7 s on 4 vCPUs (AMD EPYC).", "The learned potential PET-OMat, screening and relaxations of candidate slabs, 3 runs (at most 128 atoms): from 21 s (1 face) to 3.7 min (14 faces) on 16 vCPUs (AMD EPYC), summing to 4.8 min.", "r²SCAN single point, 11 runs (16 k-points, cell with vacuum): from 16 s (24 atoms) to 39 s (40 atoms) on 16 vCPUs (AMD EPYC), summing to 5.2 min.", "r²SCAN single point, 5 runs (24 atoms, cell with vacuum): from 21 s to 28 s (both of those: 6 k-points) on 4 vCPUs (AMD EPYC), summing to 1.9 min.", "r²SCAN single point, 7 runs: from 9 s (8 atoms, 112 k-points) to 56 s (24 atoms, 16 k-points, cell with vacuum) on 4 vCPUs, summing to 3.9 min.", "r²SCAN relaxation in a fixed cell, 4 runs (24 atoms, 9 k-points, cell with vacuum): from 49 s (5 steps) to 80 s (7 steps) on 4 vCPUs, summing to 4.3 min.", "r²SCAN relaxation in a fixed cell, 6 runs (9 k-points, cell with vacuum): from 21 s (24 atoms, 5 steps) to 43 s (40 atoms, 5 steps) on 16 vCPUs (AMD EPYC), summing to 3.4 min.", "r²SCAN single point with band energies, 5 runs (40 atoms, 16 k-points, cell with vacuum): from 53 s to 68 s (both of those: bands at 29 k-points) on 16 vCPUs (AMD EPYC), summing to 5.2 min.", "r²SCAN single point with band energies, 2 runs (8 atoms, bands at 1 k-point): 11 s (48 k-points) and 18 s (112 k-points) on 4 vCPUs (AMD EPYC).", "HSE06 single point with band energies (8 atoms, 112 k-points, bands at 3 k-points): 43 s on 16 vCPUs (Intel Xeon).", "HSE06 single point, 5 runs (24 atoms, cell with vacuum): from 35 s (4 k-points) to 52 s (6 k-points) on 16 vCPUs (AMD EPYC), summing to 3.5 min.", "Together these used 6.8 vCPU-hours.", "These runs were for 5 cuts of its faces together."]}}